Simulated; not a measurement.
{"formula": "BaPd6In4", "space_group": "P-6m2", "property": "relaxed structure and formation energy", "method": {"name": "r²SCAN", "program": "our DFT code", "known_error": "On alloys and other crystals with few anions or none in our tests, it missed measured formation enthalpies by 0.05 eV per atom and volumes by 1.5% on average. Its competing phases and elements may have used any of our builds. Put on one zero, their energies agreed within 0.13 meV per atom in nine of ten, but about one magnetic run in fifty ended in another state."}, "notes": ["A learned potential took the relaxation's first steps, and DFT finished it. No distortion of lower symmetry was looked for, except any that an order of spins or orbitals brings, so the crystal may be unstable against one.", "The hull is built from a list of measured and predicted phases of these elements, in the same method. Most of those were relaxed by a learned potential and then loosely by DFT, which in a few left the potential's cell as it was.", "In our tests the cohesive energies of 22 transition metals missed by 0.4 eV per atom on average, and a compound carries its elements' errors in proportion.", "The states at the Fermi level are averaged over about 0.1 eV.", "A label such as Pd1 counts that element's sites, in the structure's order.", "The formation energy is relative to bcc Ba, fcc Pd (ferromagnetic in r²SCAN, unlike the real metal; the moments lower that metal by about 10 meV per Pd atom) and tetragonal In.", "Our list of phases has no other structure of this formula, so none was compared."], "values": {"formation_energy_eV_per_atom": -0.576, "energy_above_hull_meV_per_atom": 76, "cohesive_energy_eV_per_atom": 3.87, "band_gap_eV": 0.0, "states_at_fermi_level_per_eV_per_atom": 0.41, "unenhanced_sommerfeld_coefficient_mJ_per_K2_per_mol_of_atoms": 0.96, "density_g_per_cm3": 9.28, "volume_Å3_per_atom": 20.1, "magnetic_order": "none", "dimensions_of_bonding": 3, "is_polar": false, "nearest_neighbours_Å": {"Pd–In": 2.7, "Ba–In": 3.43}, "neighbours": {"Ba": "6 In at 3.43 Å and 12 Pd (6 at 3.49 and 6 at 3.89 Å)", "Pd1": "5 In (1 at 2.70 and 4 at 2.77 Å), 6 Pd (2 at 3.05 and 4 at 3.19 Å) and 2 Ba at 3.89 Å", "Pd2": "4 In at 2.73 Å, 6 Pd (2 at 2.95 and 4 at 3.19 Å) and 2 Ba at 3.49 Å", "In1": "9 Pd (3 at 2.70 and 6 at 2.73 Å)", "In2": "6 Pd (2 at 2.73 and 4 at 2.77 Å), 2 In at 3.08 Å and 2 Ba at 3.43 Å"}, "lowest_mixture_of_other_formulas": [{"formula": "BaPd3In2", "space_group": "P6mm", "share_of_atoms": 0.545, "formation_energy_eV_per_atom": -0.707, "structure_is_from": "our own calculations"}, {"formula": "Pd13In9", "space_group": "P-3m1", "share_of_atoms": 0.333, "formation_energy_eV_per_atom": -0.588, "structure_is_by_analogy": true}, {"formula": "Pd5In3", "space_group": "Pbam", "share_of_atoms": 0.121, "formation_energy_eV_per_atom": -0.579, "structure_is_from": "the Materials Project"}], "energy_above_that_mixture_meV_per_atom": 76}, "structure": {"cell": {"a": 7.733, "c": 4.269}, "sites": [["Ba", "1a", 0, 0, 0], ["Pd", "3j", 0.5351, 0.4649, 0], ["Pd", "3k", 0.2064, 0.7936, 0.5], ["In", "1c", "1/3", "2/3", 0], ["In", "3k", 0.7995, 0.2005, 0.5]], "relaxed_in": "r²SCAN", "before_relaxation": {"source": "a calculated one from the Alexandria database", "space_group": "P-6m2", "cell": {"a": 7.794, "c": 4.321}, "sites": [["Ba", "1a", 0, 0, 0], ["Pd", "3j", 0.5358, 0.4642, 0], ["Pd", "3k", 0.2064, 0.7936, 0.5], ["In", "1c", "1/3", "2/3", 0], ["In", "3k", 0.8, 0.2, 0.5]]}}, "repeats": [{"of": "relaxation and ground state", "report": ["VASP relaxed BaPd₆In₄ again in r²SCAN, from our DFT code's structure but with its own starting spins, with VASP's own PAW files and energies of the elements. Our DFT code's values are in brackets.", "It has space group P-6m2, with a = 7.734 Å (7.733 Å), c = 4.274 Å (4.269 Å), and no atom shifted by more than 0.002 Å within the cell.", "Formation energy: −0.573 eV per atom (−0.576).", "Volume: 20.12 Å³ per atom (20.10).", "Gap: 0.00 eV (0.00)."], "run_times": {"this_calculation": ["The learned potential PET-OMat, finite-difference Hessian to precondition DFT's relaxation, 2 runs (11 atoms): 11 s each on 4 vCPUs (AMD EPYC)."]}}], "notes_on_the_results": {"notes": ["No lower state came from starting with parallel spins."]}, "run_times": {"relaxation_and_ground_state": ["The learned potential PET-MAD, first guess at the structure, which DFT may not use (11 atoms): 14 s on 4 vCPUs (AMD EPYC).", "Our DFT code, r²SCAN single point, 5 runs (11 atoms): from 12 s (200 k-points, light settings) to 31 s (588 k-points) on 4 vCPUs (Intel Xeon), summing to 96 s.", "Our DFT code, r²SCAN relaxation (11 atoms, 225 k-points, 4 steps): 10 s on 16 vCPUs (Intel Xeon).", "Our DFT code, r²SCAN single point with band energies (11 atoms, 225 k-points, bands at 116 k-points): 21 s on 16 vCPUs (Intel Xeon).", "Together these used 16 vCPU-minutes."]}}